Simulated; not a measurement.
{"formula": "MgZrN2", "space_group": "I4_1/amd", "property": "point defect", "of": {"defect": "Li on Mg's site"}, "method": {"name": "DD-RSH-CAM supercell at one k-point, with the atoms held where r²SCAN left them after a search in PBEsol, and corrected for its size", "program": "VASP 6.6.1, with our DFT code for the band gap and the permittivities, and pydefect 0.10.1 for the correction", "known_error": "Four deep acceptors' levels were 0.4 to 1.2 eV deeper than measured."}, "notes": ["Charges from +1 to −1 were calculated, in a supercell of 80 atoms whose images lie 10.0 Å apart. There, at one mean-value k-point, away from Γ, VASP relaxed nine defect structures with PBEsol, and then, with r²SCAN, the best at each charge that the defect held. A relaxation stops, often at its first step in the second functional, once it is predicted to gain under 4 meV more in the first or 8 meV in the second, and that gain is counted. One that runs out of steps may have up to 50 meV left. The size correction (after Kumagai and Oba) uses a static permittivity of 42 to 56 by axis.", "Only the nearest neighbours are listed, so longer bonds may be left out.", "A shallow level's depth isn't the hybrid's own, since the model takes its mass and permittivity from the study in r²SCAN."], "caution": "Some of these results are doubtful; see the notes after them.", "values": {"host_band_gap_eV": 1.75, "stable_charges": [0, -1], "transition_levels": [{"charges": "0/-1", "above_valence_band_eV": 0.0, "below_conduction_band_eV": 1.75, "kind": "shallow acceptor"}]}, "structure": {"origin_choice": 2, "cell": {"a": 4.457, "c": 9.209}, "sites": [["Mg", "4a", 0, 0.75, 0.125], ["Zr", "4b", 0, 0.25, 0.375], ["N", "8e", 0, 0.25, 0.1347]], "relaxed_in": "r²SCAN", "starting_structure": "a calculated one from the Materials Project"}, "ground_state": {"method": "r²SCAN", "program": "our DFT code", "energy_above_hull_meV_per_atom": 0, "magnetic_order": "none"}, "notes_on_the_results": {"notes": ["VASP then ran DD-RSH-CAM on two of the defect's structures and on the perfect cell, with the atoms held. Those are the states that were stable in r²SCAN or might become so, and the hybrid hasn't tested any other charge. The valence-band top is the perfect cell's highest level, moved by r²SCAN's step from its k-point to the true top, and the gap of 1.7 eV is DD-RSH-CAM's by our DFT code. DD-RSH-CAM's share of exact exchange falls from 100% at short range to 12% at long range, which is the inverse of the crystal's electronic permittivity, and is half way between at 0.3 Å. Where a band edge is made of d levels whose shell isn't full, DD-RSH-CAM's gap can be far too wide: by 1 to 3 eV in the monoxides from MnO to NiO (Liu et al., 2020, J. Phys.: Condens. Matter 32, 015502). In our tests it is 0.7 eV too wide in TiO₂, whose shell is empty, and in LiCoO₂, whose cobalt has no moment, it is 6.5 eV where HSE06 gives 4.2.", "As the Fermi level rises through the gap, the defect's charge goes from 0 to −1. (0/−1) is shallow: no deeper state of its hole was found, and a hydrogen-like model with a calculated band mass of 0.62 free-electron masses binds it by under 0.01 eV. No positive state was found to be stable in the gap.", "Counting from the valence-band top, the study from r²SCAN's energies, in HSE06's gap of 1.6 eV, has (0/−1) shallow, under 0.01 eV from the valence-band top by a hydrogen-like model.", "At a charge of −1, it has 6 N at 2.26 to 2.46 Å, where Mg had 6 N at 2.23 to 2.39 Å.", "In DD-RSH-CAM some of the charge is in a band at a charge of 0, so that state is left out.", "These further numbers aren't settled. A state at a charge of 0 isn't counted, since some of the charge is in a band. If it is counted, then by DD-RSH-CAM's own states, at 0 and −1, (0/−1) lies 0.08 eV above the valence-band top. The energy of so spread a hole depends on the cell. At its one k-point, the perfect crystal's highest filled level lies 0.26 eV below the valence-band top, and the hole gains up to 0.23 eV by exchange with itself.", "The remaining notes are on the crystal's structure and ground state.", "At its size, the gap in r²SCAN is typically 20 to 40% too narrow, by our tests, and can be under half the real one."]}, "run_times": {"this_property": ["Our DFT code, r²SCAN DFPT permittivity and Born charges with their ground state (8 atoms, 245 k-points, 980-point k-mesh for the density and further k-points of its own for the field's response): 16 s on 16 vCPUs (AMD EPYC).", "Our DFT code, RPA@r²SCAN dielectric matrix at one q-point with its ground state (8 atoms, 9 k-points, 821 empty bands, 150 eV screening cutoff): 11 s on 4 vCPUs (AMD EPYC).", "Our DFT code, DD-RSH-CAM single point (8 atoms, 147 k-points): 6.7 min on 16 vCPUs (AMD EPYC).", "Our DFT code, r²SCAN single point (8 atoms, 5×5×5 k-mesh): 2 s on 4 vCPUs (AMD EPYC 9R45).", "Our DFT code, HSE06 single point (8 atoms, 147 k-points): 9.7 min on 16 vCPUs (Intel Xeon).", "Our DFT code, r²SCAN single point with band energies (8 atoms, 245 k-points, bands at 4 k-points): 4 s on 4 vCPUs (Intel Xeon 6975P-C).", "Our DFT code, r²SCAN DFPT Γ-point phonons, permittivity and Born charges with their ground state (8 atoms, 245 k-points, 980-point k-mesh for the density and further k-points of its own for the field's response): 32 s on 16 vCPUs (Intel Xeon).", "pydefect, finite-size charge corrections, 11 runs: 2 to 4 s each on 4 vCPUs, summing to 28 s.", "Its runs, timed or not, include those on the perfect crystal, and the semilocal search for the defect's structures."]}}